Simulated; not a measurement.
{"subject": "a clean grain boundary", "material": "Nb (bcc)", "boundary": "Σ3 (552)/(112)[1-10] asymmetric tilt boundary", "method": "Plane-wave PAW DFT in our DFT code, at 0 K, without vibrations or spin–orbit coupling. The cell is a periodic bicrystal of 60 atoms, with two equivalent boundaries about 14 Å apart. r²SCAN relaxed its atoms (to 0.01 eV/Å, from a shaken start in place of the program's test for saddles) and its third vector, with the other two held at r²SCAN's bulk lattice. The boundary's energy is the bicrystal's excess over the perfect crystal, on the same k-points in the plane. The work of separation is the energy to part one boundary into two faces in the same repeat, so it has no plastic work and no larger reconstruction. The faces are as the cut leaves them, and may keep part of the boundary. r²SCAN relaxed the faces on a coarser mesh, and their energy is on the bicrystal's. The values in PBEsol and RPBE are single points on r²SCAN's structures, scaled evenly to each method's own bulk volume. The bicrystal's mesh has 90 k-points, a Gaussian smearing of 0.15 eV is extrapolated to none, and the smooth cutoff's middle is 450 eV in r²SCAN, 450 eV in PBEsol and 450 eV in RPBE. The search for lower electronic states was on for these energies.", "search": "Potentials only proposed the structures. 2,797 trials, many with annealing, varied the grains' slide and the boundary's number of atoms, in repeats of up to 2 coincidence cells. Most ran on the learned potential NEP89, and the learned potential PET-MAD ranked the best. The first two searches, which were independent, ended on the same energy. r²SCAN relaxed 4 candidates, and this is the lowest that ended soundly, or the simplest within 0.003 J/m² plus 0.7% of it. The cut is the weakest that the potential found among 38 flat and wavy ones, with the two weakest compared in r²SCAN.", "lab_check": "This sort missed its lab check, of clean boundaries in metals. The median of three of our higher-energy boundaries stood for a polycrystal. The energies were measured hot, and ours are at 0 K. Works of separation are unchecked.", "our_tests": "These are of samples from all our crystals. Of 62 boundaries searched again, about three times as long and from other seeds, 4 fell by 3 to 5% in energy and no other by over 1%. In 30, grains 1.7 times as thick changed the energy by 1.3% on average (at most 6.5%), and the excess volume by 0.03 Å (10% of its mean). Relaxing 13 again, with no symmetry and the program's own tolerances and test for saddles, left 12 within 0.5%, while one grain of the other transformed. On six, VASP's r²SCAN was within 3% of our DFT code's in the work of separation, and in the energy within 4%, or 0.003 J/m² for a twin of 0.02.", "geometry": {"disorientation_deg": 60.0, "lower_grain's_directions": {"x": "[1-10]", "y": "[11-5]"}, "r²SCAN_lattice_constants_A": [3.303, 3.303, 3.303], "in_series": ["the misorientation of the (111) twin, on other planes through [1-10], at 19.5° (the plane's inclination to (111))"]}, "boundary_energy_J_m2": {"r²SCAN": 1.241, "PBEsol": 1.318, "RPBE": 1.183}, "work_of_separation_J_m2": {"r²SCAN": 3.74, "PBEsol": 3.91, "RPBE": 3.2}, "agreement": "The methods agree on the sign of the boundary's energy, and span 11% of r²SCAN's value. The methods agree on the sign of the work of separation, and span 19% of r²SCAN's value.", "r²SCAN_plain_faces": {"about": "r²SCAN relaxed the perfect crystal's slab, 14 Å thick or more and in its smallest repeat, at the flat cut on this plane that the potential found weakest. Where the grains' planes differ, it's the mean of their two slabs. The work to those faces is the work of that cleaving less the boundary's energy.", "work_of_cleaving_the_perfect_crystal_J_m2": 4.97, "work_of_separation_to_those_faces_J_m2": 3.73}, "r²SCAN_form": {"about": "A bond joins atoms within 3.99 Å. An atom is disturbed if its nearest shells, of twelve or more atoms, lie, as a root mean square, over a tenth of the shortest bond from their places in either grain. A hole's radius is the distance from its middle to the nearest nucleus. Counts are for one boundary.", "excess_volume_A3_per_A2": 0.13, "repeat_in_coincidence_cells": 1, "repeat's_area_A2": 40.1, "the_boundary's_plane_is": "no mirror or glide plane", "disturbed_atoms_per_nm2": 24.9, "net_bonds_missing_per_nm2": 2.5, "bonds_cut_in_separation_per_nm2": 64.8, "shortest_distances_A": {"bicrystal": {"Nb–Nb": 2.45}, "bulk": {"Nb–Nb": 2.86}}, "roomiest_hole's_radius_A": {"bicrystal": 2.12, "bulk": 1.85}}, "r²SCAN_sites": {"about": "The 12 most disturbed of the boundary's unlike sites, and then the bulk's.", "columns": ["element", "height_over_the_boundary_A", "in_each_repeat", "bonds", "shortest_bond_A", "mean_bond_A", "voronoi_volume_A3", "bader_charge_e"], "rows": [["Nb", 0.32, 1, 13, 2.5, 3.07, 17.5, -0.22], ["Nb", -0.78, 1, 12, 2.45, 2.98, 17.1, -0.29], ["Nb", 1.64, 1, 13, 2.45, 3.05, 17.3, -0.26], ["Nb", -0.01, 1, 14, 2.8, 3.09, 19.5, 0.17], ["Nb", -2.14, 1, 12, 2.5, 2.96, 17.2, -0.22], ["Nb", -0.79, 1, 16, 2.78, 3.23, 19.9, 0.13], ["Nb", 1.35, 1, 14, 2.77, 3.09, 19.3, 0.13], ["Nb", -1.35, 1, 14, 2.77, 3.07, 18.8, 0.08], ["Nb", 1.29, 1, 15, 2.79, 3.16, 19.4, 0.11], ["Nb", -2.25, 1, 16, 2.79, 3.23, 19.4, 0.06], ["Nb", 2.81, 1, 13, 2.58, 3.01, 17.6, -0.1], ["Nb", 2.71, 1, 14, 2.78, 3.11, 19.2, 0.04], ["Nb", "bulk", null, 14, 2.86, 3.05, 18.0, 0.0]]}, "r²SCAN_other_forms": [{"repeat_in_coincidence_cells": 1, "boundary_energy_J_m2": 1.248, "excess_volume_A3_per_A2": 0.17}, {"repeat_in_coincidence_cells": 2, "boundary_energy_J_m2": 1.274, "excess_volume_A3_per_A2": 0.14}], "r²SCAN_structure": {"about": "The relaxed bicrystal, in Cartesian Å. One boundary lies at z = 13.62, and the other at about 0.", "cell": [[4.672, 0.0, 0.0], [0.0, 8.583, 0.0], [0.0, 3.006, 27.241]], "atoms": ["Nb 2.34 0.61 0.75", "Nb 0.00 7.69 0.75", "Nb 2.34 6.10 1.31", "Nb 0.00 4.56 2.10", "Nb 2.34 3.04 2.21", "Nb 0.00 1.43 2.70", "Nb 2.34 8.39 3.24", "Nb 0.00 6.86 3.63", "Nb 2.34 5.26 4.10", "Nb 0.00 3.62 4.61", "Nb 2.34 2.07 4.95", "Nb 0.00 9.05 5.43", "Nb 2.34 7.47 5.92", "Nb 0.00 5.89 6.33", "Nb 2.34 4.29 6.79", "Nb 0.00 2.69 7.25", "Nb 2.34 1.11 7.66", "Nb 0.00 8.11 8.15", "Nb 2.34 6.51 8.63", "Nb 0.00 4.96 8.97", "Nb 2.34 3.32 9.48", "Nb 0.00 1.72 9.96", "Nb 2.34 8.77 10.34", "Nb 0.00 7.15 10.88", "Nb 2.34 5.55 11.37", "Nb 0.00 4.02 11.48", "Nb 2.34 2.48 12.27", "Nb 0.00 9.47 12.83", "Nb 2.34 7.97 12.84", "Nb 0.00 6.47 13.61", "Nb 0.00 3.59 13.94", "Nb 2.34 4.78 14.91", "Nb 2.34 1.88 14.97", "Nb 2.34 7.60 15.26", "Nb 0.00 5.74 16.32", "Nb 0.00 8.66 16.33", "Nb 0.00 2.91 16.43", "Nb 2.34 9.58 17.70", "Nb 2.34 3.87 17.70", "Nb 2.34 6.71 17.75", "Nb 0.00 7.70 19.06", "Nb 0.00 10.53 19.07", "Nb 0.00 4.84 19.08", "Nb 2.34 2.92 20.40", "Nb 2.34 5.79 20.41", "Nb 2.34 8.67 20.42", "Nb 0.00 6.75 21.75", "Nb 0.00 9.64 21.76", "Nb 0.00 3.89 21.76", "Nb 2.34 4.88 23.08", "Nb 2.34 7.72 23.12", "Nb 2.34 10.59 23.12", "Nb 0.00 8.68 24.39", "Nb 0.00 2.93 24.49", "Nb 0.00 5.85 24.50", "Nb 2.34 3.99 25.56", "Nb 2.34 9.71 25.85", "Nb 2.34 6.81 25.91", "Nb 0.00 8.00 26.88", "Nb 0.00 5.12 27.21"]}, "notes_on_the_results": {"doubts": ["In r²SCAN the cleaved cell is spin-polarised."]}, "run_times": ["search for the boundary's low forms, on the learned potential NEP89 (in LAMMPS) and the learned potential PET-MAD, 2 runs: 282 to 749 s each on 16 vCPUs (AMD EPYC).", "r²SCAN relaxation of the bulk, in our DFT code (1 atoms): 16 s on 16 vCPUs (AMD EPYC).", "r²SCAN relaxation of one form of the boundary, with single points of it and of the perfect crystal, in our DFT code, 4 runs (58 to 124 atoms): 401 to 2,119 s each on 16 vCPUs (Intel Xeon, Intel Xeon 6975P-C).", "r²SCAN single points of the bicrystal and the perfect crystal, in our DFT code, 2 runs (60 to 62 atoms): 1,284 to 2,123 s each on 16 vCPUs (AMD EPYC, Intel Xeon).", "search for the weakest cut, on the learned potential PET-MAD (60 atoms): 47 s on 16 vCPUs (AMD EPYC).", "r²SCAN relaxation and single point of the cleaved cell, in our DFT code, 3 runs (32 to 60 atoms): 490 to 6,389 s each on 16 vCPUs (Intel Xeon).", "PBEsol relaxation of the bulk, in our DFT code (1 atoms): 12 s on 16 vCPUs (AMD EPYC).", "PBEsol single points of the bicrystal and the perfect crystal, in our DFT code (60 atoms): 209 s on 16 vCPUs (AMD EPYC).", "PBEsol single point of the cleaved cell, in our DFT code (60 atoms): 300 s on 16 vCPUs (Intel Xeon).", "RPBE relaxation of the bulk, in our DFT code (1 atoms): 12 s on 16 vCPUs (AMD EPYC).", "RPBE single points of the bicrystal and the perfect crystal, in our DFT code (60 atoms): 635 s on 16 vCPUs (Intel Xeon).", "RPBE single point of the cleaved cell, in our DFT code (60 atoms): 506 s on 16 vCPUs (Intel Xeon).", "r²SCAN single points of the bicrystal and the perfect crystal, in our DFT code (124 atoms): 1,295 s on 32 vCPUs (AMD EPYC).", "search for the perfect crystal's weakest flat cut, on the learned potential PET-MAD (32 atoms): 22 s on 8 vCPUs (AMD EPYC).", "r²SCAN relaxation and single point of the cleaved cell, in our DFT code (11 atoms): 587 s on 8 vCPUs (Intel Xeon)."]}